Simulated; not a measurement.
{"formula": "RbLi2InCl6", "space_group": "R-3", "property": "band gap", "method": {"name": "HSE06, without phonons or spin–orbit coupling, but for the values that name the coupling", "program": "dft"}, "notes": ["HSE06's band edges were sought on its k-mesh, at points where the ground state's bands lie at or near their edges, and where its own levels pointed to a narrower gap. So a place that symmetry doesn't fix is usually taken from those bands, and is only rough.", "Coordinates of k are in the reciprocal axes of the conventional cell."], "values": {"band_gap_eV": 5.42, "gap_type": "indirect", "valence_top_at": "near k = (0.24, −0.12, 0.3)", "conduction_bottom_at": "Γ", "least_direct_gap_eV": 5.48, "least_direct_gap_at": "Γ", "band_gap_with_spin_orbit_eV": 5.41}, "structure": {"cell": {"a": 6.374, "c": 23.213}, "sites": [["Rb", "3a", 0, 0, 0], ["Li", "6c", 0, 0, 0.1706], ["In", "3b", 0, 0, 0.5], ["Cl", "18f", 0.0017, 0.329, 0.4392]], "relaxed_in": "r²SCAN+rVV10", "starting_structure": "a calculated one from the Alexandria database"}, "ground_state": {"method": "r²SCAN+rVV10", "program": "dft", "energy_above_hull_meV_per_atom": 15, "band_gap_eV": 4.63, "magnetic_order": "none"}, "notes_on_the_results": {"notes": ["At their nearest, the two edges' k-points lie 0.25 Å⁻¹ apart.", "The gap with spin–orbit coupling is HSE06's, less the 0.01 eV that the coupling takes from the gap in r²SCAN on this structure."], "on_the_method": {"known_error": "In our tests on ten ionic halides to which it gave 4 to 6 eV, HSE06 was 1.1 to 2.6 eV narrower than the measured band gap."}}, "run_times": {"this_property": ["HSE06 single point with band energies (10 atoms, 25 k-points, bands at 6 k-points): 15 s on 16 vCPUs (Intel Xeon).", "r²SCAN single point, 2 runs (10 atoms): 5 s (36 k-points) and 18 s (196 k-points) on 4 vCPUs.", "r²SCAN single point with band energies, 2 runs (10 atoms, 36 k-points): 6 s (bands at 18 k-points) and 8 s (bands at 51 k-points) on 4 vCPUs (AMD EPYC).", "r²SCAN+SOC single point with band energies (10 atoms, 36 k-points, with a search for the band edges over many further k-points): 11 s on 16 vCPUs (Intel Xeon).", "Together these used 9.4 vCPU-minutes.", "Of these, the runs added for a study of the band edges with spin–orbit coupling (methods run: r²SCAN, r²SCAN+SOC) used 5.4 vCPU-minutes.", "A calculation may also rest on runs that weren't added for it."]}}